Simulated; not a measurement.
{"formula": "Ga2SnSe4", "space_group": "Cccm", "property": "surface energy and band edges", "of": {"face": "(0 1 1)", "termination": "2 Se, with Ga at 1.21 Å beneath it as cut"}, "method": {"name": "r²SCAN+rVV10 on a slab, with HSE06 for the band edges that are marked so", "program": "dft", "known_error": "In our tests on ten faces, ionisation energies were on average 0.4 eV off in HSE06 and 0.8 in r²SCAN, and up to 1.1 and 1.7 too low (MgO), and seven faces' affinities 0.3 and 0.4 eV off on average, and up to 0.9 and 1.2; the surface energy is untested."}, "notes": ["The cut breaks 8.5 Sn–Se (3.15 to 3.19 Å) bonds per nm², for the two new faces together.", "The slab is bare and stoichiometric. A learned potential (PET-OMat) chose its cut and starting positions, from which r²SCAN+rVV10 relaxed it, with its middle held. A reconstruction may have been missed.", "The values leave out spin–orbit coupling.", "The remaining notes are on the crystal's structure and ground state.", "The gap in r²SCAN+rVV10 is typically 20 to 30% too narrow, by our tests."], "caution": "Some of these results are doubtful; see the notes after them.", "structure": {"cell": {"a": 6.26, "b": 10.628, "c": 10.673}, "sites": [["Ga", "8l", 0.0017, 0.2622, 0], ["Sn", "4a", 0, 0, 0.25], ["Se", "8k", 0.25, 0.25, 0.1736], ["Se", "8l", 0.2325, 0.9227, 0]], "relaxed_in": "r²SCAN+rVV10", "starting_structure": "a calculated one from the Alexandria database", "slab": {"atoms": 70, "thickness_A": 18.8, "surface_cell": {"a": 6.26, "b": 15.06, "gamma": 90.0}}}, "values": {"surface_energy_J_per_m2": 0.28, "ionisation_energy_eV": 5.93, "electron_affinity_eV": 4.31, "ionisation_energy_hse06_eV": 6.13, "electron_affinity_hse06_eV": 4.11, "gap_at_face_eV": 1.62, "tensile_surface_stress_averaged_over_directions_N_per_m": 0.4, "outer_atoms_move_out_from_slab_middle_A": {"Se": {"least": 0.06, "greatest": 0.17}}}, "ground_state": {"method": "r²SCAN+rVV10", "program": "dft", "energy_above_hull_meV_per_atom": 38, "magnetic_order": "none"}, "notes_on_the_results": {"notes": ["Relaxed in a learned potential, the crystal itself gains a little by distorting, which may have lowered this surface energy by up to 0.02 J/m²."]}, "run_times": {"this_property": ["The learned potential PET-OMat, first guess at the structure, which DFT may not use (14 atoms): 7 s on 4 vCPUs (Intel Xeon).", "The learned potential PET-OMat, screening and relaxations of candidate slabs, 3 runs (at most 128 atoms): from 46 s (1 face) to 5.2 min (12 faces) on 16 vCPUs (Intel Xeon), summing to 6.8 min.", "r²SCAN+rVV10 relaxation in a fixed cell, 6 runs (cell with vacuum): from 21 s (28 atoms, 6 k-points, 5 steps) to 97 s (70 atoms, 6 k-points, 7 steps) on 16 vCPUs, summing to 5.5 min.", "r²SCAN+rVV10 single point, 7 runs: from 9 s (28 atoms, 20 k-points) to 71 s (70 atoms, 8 k-points, cell with vacuum) on 16 vCPUs (AMD EPYC), summing to 4.1 min.", "r²SCAN+rVV10 single point, 5 runs: from 21 s (14 atoms, 56 k-points) to 50 s (28 atoms, 8 k-points, cell with vacuum) on 4 vCPUs (AMD EPYC), summing to 2.6 min.", "r²SCAN+rVV10 single point with band energies, 3 runs (cell with vacuum): from 75 s (56 atoms, 8 k-points, bands at 14 k-points) to 2.2 min (84 atoms, 4 k-points, bands at 12 k-points) on 16 vCPUs (AMD EPYC), summing to 5.3 min.", "r²SCAN+rVV10 single point with band energies, 2 runs (14 atoms, bands at 1 k-point): 10 s (32 k-points) and 10 s (24 k-points) on 4 vCPUs (AMD EPYC).", "HSE06 single point with band energies (14 atoms, 32 k-points, bands at 4 k-points): 30 s on 16 vCPUs (AMD EPYC).", "HSE06 single point, 3 runs (cell with vacuum): from 49 s (42 atoms, 2 k-points) to 1.8 min (56 atoms, 2 k-points) on 16 vCPUs (AMD EPYC), summing to 3.5 min.", "Together these used 7.1 vCPU-hours.", "These runs were for 3 cuts of its faces together."]}}